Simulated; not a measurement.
{"film": "amorphous In–Zn oxide (In:Zn = 2:1)", "defect": "one H in an oxygen vacancy", "method": "Plane-wave PAW DFT in VASP 6.6.1, with the potentials In_d, Ga_d_GW, Zn, O and H, at 450 eV, in a periodic amorphous cell of about 72 metal atoms, made self-consistent at the one k-point (¼, ¼, ¼). Each run begins with a rough one in PBEsol, which in a charged cell gives a BRMIX warning, as it starts from neutral atoms. Every run is a single point at a structure that r²SCAN relaxed in our DFT code, in a cell that a learned potential had quenched. A defect's structure is a minimum from a search about one site. It needn't be the lowest there, nor its charge the stable one. The cell has one defect for about 100 O, and a uniform background cancels any charge. Its O are matched to the perfect film's by the least movement, which also names any vacant site, and a distance from the defect is from the nearest of that site and its H. r²SCAN and LAK are meta-GGAs, and HSE06 is a screened hybrid. A quadrupole coupling, as NMR sees it, is C_Q = eQV_zz/h, where V_zz is the largest principal value in size of the electric field gradient at the nucleus, with the atoms at rest and no spin. η is that tensor's asymmetry, from 0 to 1, and near 1 the sign of C_Q means little. Q is 2.85783 for ²H, −25.58 for ¹⁷O, 772 for ¹¹⁵In, 107 for ⁷¹Ga and 122 for ⁶⁷Zn, in mb (Pyykkö, Mol. Phys. 116, 1328, 2018), the last good to 8%. The cores are frozen, so their polarisation is left out. The atoms described are any H, any hydroxyl's O, the nearest metal to any H on metal and, where electrons are trapped, the nearby metal or pair of metals whose spheres gain most s electrons in r²SCAN. Beside an H, those must also match the metals that hold the electrons in our DFT code. If that leaves no O or no metal, the most changed one is added, which is that within 4 Å whose 1s level the defect moves most, up or down. In, Ga and Zn count as bonded to O within 2.65, 2.35 and 2.5 Å, and to H within 2.45, 2.2 and 2.25, and H to O within 1.3.", "film's_making": "The film is modelled by 8 cubic, periodic and stoichiometric cells of 168 atoms, with no surface and no hydrogen of their own. A learned potential cooled each from a melt, at 30 K/ps from 1,900 to 700 K, at no pressure. Most compositions were cooled more slowly, but those like this one then tend to crystallise. r²SCAN relaxed the cells to zero pressure, though a cube keeps a shear stress of about 1 GPa, and aged them: it put a vacancy (neutral, and +2) or a proton at each O, or a hydride beside each metal atom, relaxed, undid that and relaxed again, and kept any form that was over 0.04 eV lower with no O–O or metal–metal bond. A wider search can still find lower ones. A sputtered or ALD film isn't made so, and its structure may differ.", "known_errors": "Against PySCF's r²SCAN with all electrons in 11 small molecules, the gradients at In, Ga and Zn were on average 10 to 12% too small with the usual potentials, and 2 to 4% with semicore ones, which free the next s and p shells. With either they were about 4% too small at O, and 3% too large at H. In four cells of amorphous InGaZnO₄, semicore potentials raised In's by 10%, Ga's by 9% and Zn's by 4%. No value here is corrected for that. In five defects' cells with the usual potentials, a cutoff of 600 eV or four k-points moved an element's in r²SCAN by under 1% on average. No larger cell was tried, and no second code has repeated a film.", "lab_check": "Against seven measured couplings of Zn, Ga and O in crystalline oxides and hydroxides, r²SCAN's median miss was 20%, which misses our bar of 15%, LAK's 20% and HSE06's 18%. r²SCAN's were 20 to 26% too small at three Ga, 43% at the one Zn, and up to 17% too large at three O. With semicore potentials, which we tried afterwards, its median miss was 18%. We found none at In or H, or in a film.", "series": "Quadrupole couplings: single H atoms in oxygen vacancies in amorphous In–Zn oxide (In:Zn = 2:1)", "cell": {"name": "cell 1, site 102", "atoms_with_no_defect": "In48 Zn24 O96", "side_Å": 13.05, "film's_density_g/cm³": 6.48}, "charge": "−1", "hydrogen_is": "H on metal", "metals_about_the_vacant_site_in_the_perfect_film": "In3", "atoms_within_4_Å_of_the_defect_or_described_below,_by_their_numbers_in_this_cell,_xyz_in_Å": "the vacant site: -0.09 -0.54 -0.04; H 167: 0.00 0.00 0.00; In 22: 0.17 0.03 -1.92; In 35: -0.43 0.30 1.95; In 28: -0.40 -2.55 -0.28; O 108: -1.61 -1.33 -1.84; O 155: -1.28 2.03 1.18; O 136: 1.64 1.58 -1.53; O 123: 1.34 -0.85 2.44; O 113: 2.83 -1.12 -0.88; O 104: -1.28 1.45 -2.60; O 103: -2.20 -0.72 2.41; In 6: 1.57 2.84 0.32; O 73: 2.59 1.47 1.46; O 121: -2.08 -3.05 0.85; In 12: 2.68 -1.98 1.12; O 117: 1.02 -0.89 -3.55; Zn 61: 3.43 0.69 -1.29; Zn 58: -3.01 2.21 0.28; In 47: -3.06 0.32 -2.23; O 79: 0.16 1.71 3.48; O 127: -3.88 0.50 -0.26; O 109: 0.14 3.86 -0.76", "about_this_form": ["This form is a minimum in r²SCAN, but not in HSE06. Relaxing it in HSE06 in our DFT code led to another structure, with a move of 0.6 Å and a formation energy about 0.1 eV lower. All values here, HSE06's included, are at r²SCAN's structure.", "In r²SCAN this form's highest filled level lies over the conduction edge or within 0.3 eV of it, so in a larger cell the band may take its electrons.", "Its H is bonded as at charge +1, and metals nearby trap the two further electrons. Except in Ga-rich films with no In, such forms nearly always lie over their site's form at +1 in HSE06, even with the Fermi level at the conduction edge.", "The film doesn't go back once this defect is undone, so its changes include a lasting rearrangement."], "nuclei": [{"nucleus": "²H of atom 167", "is": "an H on metal", "neighbours_(and_how_many_O_each_metal_has)": "In at 1.92 Å (4 O), In at 2.02 Å (4 O); nearest O at 2.67 and 2.75 Å", "C_Q_MHz": {"r²SCAN": 0.056, "LAK": 0.059, "HSE06": 0.058}, "η": {"r²SCAN": 0.1, "LAK": 0.11, "HSE06": 0.11}}, {"nucleus": "¹⁷O of atom 123", "is": "the most changed O within 4 Å", "neighbours_(and_how_many_O_each_metal_has)": "In at 2.13 Å (6 O), In at 2.16 Å (4 O), In at 2.20 Å (5 O), In at 2.57 Å (6 O)", "from_the_defect_Å": 2.88, "in_the_perfect_film": "In at 2.06 Å (6 O), In at 2.10 Å (5 O), In at 2.15 Å (6 O)", "moved_from_there_Å": 0.42, "in_the_perfect_film_in_r²SCAN": {"C_Q_MHz": 4.98, "η": 0.47}, "C_Q_MHz": {"r²SCAN": 2.78, "LAK": 2.59, "HSE06": 2.95}, "η": {"r²SCAN": 0.77, "LAK": 0.78, "HSE06": 0.79}}, {"nucleus": "¹¹⁵In of atom 22", "is": "the nearest metal to an H on metal", "neighbours": "O at 2.05, 2.15, 2.17 and 2.24 Å; H at 1.92 Å; nearest metal In at 3.11 Å", "from_the_defect_Å": 1.92, "in_the_perfect_film": "O at 2.05, 2.06, 2.16, 2.20 and 2.28 Å; nearest metal In at 3.18 Å", "moved_from_there_Å": 0.25, "in_the_perfect_film_in_r²SCAN": {"C_Q_MHz": -224, "η": 0.18}, "C_Q_MHz": {"r²SCAN": -184, "LAK": -182, "HSE06": -193}, "η": {"r²SCAN": 0.8, "LAK": 0.8, "HSE06": 0.82}}, {"nucleus": "¹¹⁵In of atom 28", "is": "a metal with a share of the trapped electrons", "neighbours": "O at 2.09, 2.20 and 2.33 Å; nearest metal In at 3.11 Å", "from_the_defect_Å": 2.05, "in_the_perfect_film": "O at 2.01, 2.07, 2.13, 2.14 and 2.31 Å; nearest metal In at 3.14 Å", "moved_from_there_Å": 2.02, "s_electrons_gained_in_r²SCAN": 0.21, "in_the_perfect_film_in_r²SCAN": {"C_Q_MHz": -253, "η": 0.35}, "C_Q_MHz": {"r²SCAN": -353, "LAK": -360, "HSE06": -376}, "η": {"r²SCAN": 0.4, "LAK": 0.39, "HSE06": 0.39}}], "other_atoms_within_4_Å": {"columns": "the atom (and its neighbours), its distance from the defect in Å, C_Q in MHz in the perfect film in r²SCAN, the same here in r²SCAN, LAK and HSE06, and η here in r²SCAN", "rows": ["In 35 (4 O and 1 H, was 6 O) 2.02 192 -154 -154 -168 0.81", "O 108 (In4) 2.48 -1.48 4.78 4.44 5.07 0.57", "O 155 (In2Zn, was In3Zn) 2.67 -2.92 -2.91 -2.65 -3.11 0.84", "O 136 (In3Zn) 2.74 -2.33 2.79 2.68 2.94 0.59", "O 113 (In2Zn) 3.09 4.99 4.28 4.06 4.48 0.80", "O 104 (In4) 3.24 -1.96 2.30 2.06 2.55 0.73", "O 103 (In2Zn2, was In3Zn2) 3.24 1.96 -2.75 -2.60 -2.99 0.89", "In 6 (5 O, was 6 O) 3.25 -327 -290 -289 -308 0.25", "O 73 (In3) 3.32 -4.19 4.94 4.57 5.24 0.89", "O 121 (In2Zn) 3.32 4.65 4.00 3.66 4.18 0.52", "In 12 (5 O) 3.33 -183 -133 -129 -142 0.75", "O 117 (In2Zn) 3.70 5.19 4.90 4.51 5.20 0.50", "Zn 61 (4 O) 3.73 25.5 27.9 28.3 28.1 0.50", "Zn 58 (4 O) 3.75 -19.2 17.6 18.0 18.3 0.93", "In 47 (5 O, was 6 O) 3.78 262 -312 -307 -331 0.75", "O 79 (In3) 3.88 4.59 4.03 3.69 4.30 0.60", "O 127 (In3Zn) 3.92 3.01 -3.17 -2.92 -3.43 0.49", "O 109 (In3) 3.94 3.75 4.54 4.09 4.87 0.48"]}, "run_times": ["r²SCAN ground state, with core levels and field gradients, in VASP, 2 runs (168 atoms): 677 to 840 s each on 16 vCPUs (AMD EPYC).", "LAK ground state, with core levels and field gradients, in VASP (168 atoms): 1,161 s on 16 vCPUs (AMD EPYC).", "HSE06 ground state, with core levels and field gradients, in VASP (168 atoms): 2,371 s on 16 vCPUs (AMD EPYC)."]}